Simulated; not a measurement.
{"formula": "RbAgBaI4", "space_group": "P2_1/m", "property": "orbital make-up of the electronic states", "method": {"name": "r²SCAN+rVV10, with Löwdin's projections of the states", "program": "our DFT code", "known_error": "In our tests on 61 crystals, our DFT code and VASP agreed within 0.05 eV on a centre and 1 point on a share nine times in ten, but another choice of orbitals often changes a share by 10 to 60% of itself, and typically moves a centre by 0.1 eV, or by 0.3 for an early metal's d and 0.7 for a metal's p."}, "notes": ["Our DFT code projects the states on free atoms' orbitals, made orthogonal by Löwdin's method, and our own script averages over energy, so counts and shares are approximate.", "A shell's centre is the mean energy of the middle 80% of its filled states, over all its element's atoms, and its marks are the means around their 10% and 90% points. Its count includes its share of the bonds, so a formally empty shell has one too.", "Energies are from the valence-band top, and states are counted down to −12 eV, or −17 for Rb 4p, Ba 5p and I 5p. A shell may have gaps between its marks, so its centre is a mean and needn't be a level. Weight in a distant band can pull a mark far out, and the centre too.", "The shares of the highest filled and the lowest empty state are means over any states that are degenerate with them. Those within 0.3 eV can differ, since a flatter band nearby can outweigh that state.", "The empty d shell of Ba is projected on for the shares, and not for the counts.", "The d shell of Ba is wide enough to take in part of the neighbours' states, so its weight in the filled states can be too high.", "These states are calculated without spin–orbit coupling, which would split Ba 5p, I 5p and Rb 4p.", "The remaining notes are on the crystal's structure and ground state.", "r²SCAN+rVV10 puts Cu's and Ag's filled d levels too high, so such a compound's gap is typically 1 to 2 eV too narrow, and can close.", "With spin–orbit coupling a gap in r²SCAN+rVV10 is usually too narrow, so it needn't be nearer the real one than the gap without."], "caution": "Some of these results are doubtful; see the notes after them.", "structure": {"cell": {"a": 7.75, "b": 8.019, "c": 9.928, "beta": 108.87}, "sites": [["Rb", "2e", 0.2204, 0.25, 0.0522], ["Ag", "2e", 0.7613, 0.25, 0.6856], ["Ba", "2e", 0.2391, 0.25, 0.5607], ["I", "2e", 0.5646, 0.25, 0.3943], ["I", "2e", 0.5832, 0.25, 0.8866], ["I", "4f", 0.0221, 0.512, 0.7343]], "relaxed_in": "r²SCAN+rVV10", "starting_structure": "a calculated one from the Alexandria database"}, "values": {"filled_shells": {"Rb 4p": {"electrons_per_atom": 6.0, "centre_eV": -10.5, "lower_mark_eV": -10.5, "upper_mark_eV": -10.4}, "Ag 4d": {"electrons_per_atom": 9.9, "centre_eV": -2.9, "lower_mark_eV": -3.5, "upper_mark_eV": -0.9}, "Ba 5p": {"electrons_per_atom": 6.0, "centre_eV": -12.81, "lower_mark_eV": -13.1, "upper_mark_eV": -11.8}, "I 5p": {"electrons_per_atom": 5.7, "centre_eV": -1.7, "lower_mark_eV": -3.3, "upper_mark_eV": -0.6}}, "shares_within_0.3_eV_of_the_valence_band_top_percent": {"I 5p": 81, "Ag 4d": 16, "Ba 5d": 1, "the rest": 2}, "shares_within_0.3_eV_of_the_conduction_band_bottom_percent": {"Ba 5d": 47, "I 5p": 8, "the rest": 45}, "shares_of_the_highest_filled_state_percent": {"I 5p": 82, "Ag 4d": 17, "the rest": 1}, "shares_of_the_lowest_empty_state_percent": {"Ba 5d": 11, "I 5p": 9, "the rest": 80}}, "ground_state": {"method": "r²SCAN+rVV10", "program": "our DFT code", "energy_above_hull_meV_per_atom": 28, "magnetic_order": "none"}, "notes_on_the_results": {"notes": ["The highest energy at which Rb 4p holds most of the states is −10.43 eV, and the next band begins 6.80 eV above that. The highest energy at which Ba 5p holds most of the states is −12.73 eV, and the next band begins 0.45 eV above that.", "The rest of the states lies in shells that aren't named, such as most elements' outer s, or in no orbital, as between the atoms. At the conduction-band bottom it is so large that the named shells are a poor description. Most metals' empty p shells aren't projected on, so their neighbours' counts and shares take in part of that weight."]}, "run_times": {"this_property": ["Our DFT code, r²SCAN+rVV10 single point with density of states, 2 runs (14 atoms, 36 k-points, 336-point k-mesh for the density of states): 77 to 86 s each on 16 vCPUs (Intel Xeon).", "Of these, the runs added for the analysis of the shells (methods run: r²SCAN+rVV10) used 23 vCPU-minutes.", "Of these, the runs added for the analysis of the band edges (methods run: r²SCAN+rVV10) used 21 vCPU-minutes.", "A calculation may also rest on runs that weren't added for it."]}}